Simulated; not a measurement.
{"formula": "NbCoRu", "space_group": "C2/m", "property": "electric field gradients and quadrupole couplings", "method": {"name": "r²SCAN", "program": "dft", "known_error": "In our tests on 74 crystals, none a known magnet or with a U, 83 quadrupole couplings lay typically 10% from the measured ones, but small ones can be far off, and in four salts with nearly degenerate d orbitals Fe's Mössbauer splittings were mostly 1.6 to 3 times too large."}, "notes": ["The gradients are for atoms at rest. Vzz is the tensor's principal value of largest size. A coupling is the size of eQVzz/h, for the isotope's tabulated quadrupole moment Q (Stone, IAEA, INDC(NDS)-0833, 2021). A site's number counts its element's sites in the structure's order.", "The gradients are those of the magnetic state, whose order, uneven filling of the orbitals or slight distortion can give a site a gradient or an asymmetry that the structure's symmetry forbids. Where it makes a site's atoms differ, the largest is given. An NQR line leaves out the hyperfine field of that order, which would split it.", "The remaining notes are on the crystal's structure and ground state.", "r²SCAN puts the magnetic metals Cr, Fe and Co too low in energy beside many of their compounds, so one that has been made can seem unstable, most of all where that element is among its competing phases.", "r²SCAN can give a metal moments that are too large, or that the real one lacks, and can choose the wrong order."], "caution": "Some of these results are doubtful; see the notes after them.", "structure": {"cell": {"a": 8.158, "b": 3.897, "c": 5.452, "beta": 103.82}, "sites": [["Nb", "4i", 0.3485, 0, 0.1986], ["Co", "4i", 0.3252, 0, 0.6684], ["Ru", "2a", 0, 0, 0], ["Ru", "2c", 0, 0, 0.5]], "relaxed_in": "r²SCAN", "starting_structure": "a calculated one from the Alexandria database"}, "values": {"sites": {"Nb": {"Vzz_1e21_V_per_m2": 1.16, "asymmetry": 0.7, "Vzz_axis": "at 74° to its shortest bond (to Co)", "isotope": "93Nb", "quadrupole_coupling_size_MHz": 9.01, "highest_NQR_line_MHz": 1.44}, "Co": {"Vzz_1e21_V_per_m2": -2.88, "asymmetry": 0.88, "isotope": "59Co", "quadrupole_coupling_size_MHz": 29.2, "highest_NQR_line_MHz": 5.75}, "Ru1": {"Vzz_1e21_V_per_m2": -6.04, "asymmetry": 0.43, "isotope": "101Ru", "quadrupole_coupling_size_MHz": 67.2, "highest_NQR_line_MHz": 19.5}, "Ru2": {"Vzz_1e21_V_per_m2": -5.7, "asymmetry": 0.66, "isotope": "101Ru", "quadrupole_coupling_size_MHz": 63.4, "highest_NQR_line_MHz": 17.7}}}, "ground_state": {"method": "r²SCAN", "program": "dft", "energy_above_hull_meV_per_atom": 104, "magnetic_order": "antiferromagnetic"}, "notes_on_the_results": {"notes": ["By Löwdin's projections, Nb's d orbitals hold 4.31 electrons, and dxy + dx²−y² − (dxz + dyz)/2 − dz² is +0.02, with z along the axis of Vzz. These counts move charge from anions to cations, so they compare only between sites with like neighbours, and to about 0.03 electron. A positive imbalance makes Vzz more positive, but uneven p orbitals, which aren't counted, often outweigh it.", "At Co, Ru1 and Ru2, a coarser mesh of k-points may change the gradient by up to a quarter, or by 0.04 × 10²¹ V/m² where it is small.", "Where the asymmetry is near 1, Vzz's sign and axis say little.", "The remaining notes are on the crystal's structure and ground state.", "Another structure of this formula, one from OQMD in space group P6_3/mmc, lies 68 meV per atom below the crystal.", "In its magnetic order, a distortion strains the crystal by up to 0.4% and shifts atoms by up to 0.02 Å, which is averaged out in the structure that is given."]}, "run_times": {"this_property": ["r²SCAN single point with electric field gradients, 6 runs (12 atoms, spin-polarised): from 90 s (616 k-points) to 4.5 min (1,120 k-points) on 16 vCPUs (Intel Xeon), summing to 17 min.", "r²SCAN single point, 2 runs (12 atoms, 648 k-points, spin-polarised): 1.9 to 3.8 min each on 16 vCPUs (Intel Xeon).", "Together these used 6.1 vCPU-hours."]}}